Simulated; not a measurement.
{"formula": "MnPd2Cu5", "space_group": "Pbam", "property": "orbital make-up of the electronic states", "method": {"name": "r²SCAN, with Löwdin's projections of the states", "program": "our DFT code", "known_error": "In our tests on 61 crystals, our DFT code and VASP agreed within 0.05 eV on a centre and 1 point on a share nine times in ten, but another choice of orbitals often changes a share by 10 to 60% of itself, and typically moves a centre by 0.1 eV, or by 0.3 for an early metal's d and 0.7 for a metal's p."}, "notes": ["Our DFT code projects the states on free atoms' orbitals, made orthogonal by Löwdin's method, and our own script averages over energy, so counts and shares are approximate.", "A shell's centre is the mean energy of the middle 80% of its filled states, over all its element's atoms, and its marks are the means around their 10% and 90% points. Its count includes its share of the bonds, so a formally empty shell has one too.", "Energies are from the Fermi level, and states are counted down to −12 eV. A shell may have gaps between its marks, so its centre is a mean and needn't be a level. Weight in a distant band can pull a mark far out, and the centre too.", "Densities of states are of both spins, and are converged to about 5%, except beside narrow peaks and in dips. Those at the Fermi level are averaged over about 0.1 eV, so beside a steep edge they take in its tail.", "The remaining notes are on the crystal's structure and ground state.", "r²SCAN can give a metal moments that are too large, or that the real one lacks, and can choose the wrong order."], "caution": "Some of these results are doubtful; see the notes after them.", "values": {"filled_shells": {"Mn 3d": {"electrons_per_atom": 5.5, "centre_eV": -3.23, "lower_mark_eV": -5.0, "upper_mark_eV": -1.4}, "Pd 4d": {"electrons_per_atom": 9.5, "centre_eV": -3.24, "lower_mark_eV": -5.1, "upper_mark_eV": -1.3}, "Cu 3d": {"electrons_per_atom": 9.8, "centre_eV": -2.69, "lower_mark_eV": -4.3, "upper_mark_eV": -1.4}}, "states_at_the_fermi_level_per_eV_per_atom": 0.26, "mean_states_per_eV_per_atom_in_ranges_from_the_fermi_level": {"−1.5 to 0 eV": 0.86, "−0.3 to 0 eV": 0.28, "0 to 0.3 eV": 0.25, "0 to 1.5 eV": 0.33}, "shares_at_the_fermi_level_percent": {"Cu 3d": 21, "Pd 4d": 12, "Mn 3d": 10, "the rest": 57}, "states_at_the_fermi_level_per_eV_per_atom_of_its_element": {"Mn 3d": 0.2, "Pd 4d": 0.13, "Cu 3d": 0.086}}, "structure": {"cell": {"a": 5.261, "b": 10.508, "c": 3.703}, "sites": [["Mn", "2a", 0, 0, 0], ["Pd", "4h", 0.2482, 0.375, 0.5], ["Cu", "2c", 0, 0.5, 0], ["Cu", "4g", 0.0016, 0.7485, 0], ["Cu", "4h", 0.2455, 0.6281, 0.5]], "relaxed_in": "r²SCAN", "starting_structure": "a calculated one from the Alexandria database"}, "ground_state": {"method": "r²SCAN", "program": "our DFT code", "energy_above_hull_meV_per_atom": 21, "magnetic_order": "antiferromagnetic"}, "notes_on_the_results": {"notes": ["Within 1.5 eV of the Fermi level the density of states, per eV and atom and averaged over about 0.1 eV, is highest (2.64) at the lower end of that range. Within 1.5 eV of the Fermi level it is lowest (0.24) at +0.45 eV.", "The rest of the states lies in shells that aren't named, such as most elements' outer s, or in no orbital, as between the atoms. At the Fermi level it is so large that the named shells are a poor description. Most metals' empty p shells aren't projected on, so their neighbours' counts and shares take in part of that weight."]}, "run_times": {"this_property": ["Our DFT code, r²SCAN single point with density of states (16 atoms, 280 k-points, 1,638-point k-mesh for the density of states, spin-polarised): 3.0 min on 16 vCPUs (AMD EPYC)."]}}